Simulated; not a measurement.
{"material": "ErS on GaN(0001)", "family": "contacts to nitride semiconductors", "design": {"semiconductor": "GaN", "face": "(0001)", "contact": "ErS"}, "name": "ErS on GaN(0001)", "semiconductor": "GaN", "semiconductor_face": "(0001)", "contact": "ErS", "contact_structure": "relaxed from COD 1527342", "contact_space_group": "Fm-3m", "spin": "none, so any magnetic order is left out", "terminating_element": null, "segregated_element": null, "method": "Periodic cells of alternating semiconductor and contact, each with two interfaces and its own orientation of the contact, which takes the strain. The learned potential PET-MAD chose each cell's endings and arrangement. Our DFT code then relaxed all but the semiconductor's middle in r²SCAN (PAW, 480 eV). A barrier joins r²SCAN's Fermi level to the bulk's HSE06 band edges through the electrostatic potential in that middle, with spin–orbit coupling in the valence edge. It is the named face's, and the interface energy is the mean of that face's and the opposite one's. The interface energy is against the bulk semiconductor and the strained contact, whose strain energy is the learned potential's, at the chemical potentials given, which are in the middle of any range that is left free, and against the pure element for any added atoms. That with no reservoir has each cell at the potentials that favour it least, of those that the two crystals allow. A relaxation has settled once its forces are under 0.12 eV/Å and the next step promises under 0.03 eV, or once they are under 0.35 eV/Å and two steps have gained under 0.03 eV.", "check_against_measurements": {"summary": "This method failed its comparison with measurements on such contacts. Against published electron barriers of 13 contacts on GaN and AlN, it was 1.16 eV off (root mean square), though studies of n-type and p-type layers differ by more than that among themselves. Within one study, the difference between two contacts was 1.00 eV off, which is worse than the 0.42 eV of predicting none. AlGaN₂, BN, most compounds and interface energies are unchecked. That comparison came before the search was made to favour stoichiometric faces, and a rerun of most of its cases was still worse than predicting none. The calculated gaps of GaN and AlN are 3.15 and 5.61 eV, against a measured 3.43 (Liu et al., MRS Proceedings) and 6.02 (Physical Review B 82, 075208, 2010). So these values are this method's, and aren't known to be a real contact's.", "properties": {}}, "known_limit": "Where our DFT code holds a lanthanide's 4f shell in the core, it uses pslibrary's PAW files with an added f projector. That projector was set by agreement with VASP, so a repeat in VASP isn't wholly independent.", "notes": ["on this polar face the barrier is rough, as the potential's slope in the semiconductor's middle is followed in a straight line to the face", "the 4f electrons of Er are held in the core, as for a trivalent atom", "every interface is clean and at 0 K; the search lets the outer 3 to 4 Å of each crystal mix, which for a reactive metal can take up most or all of the contact, as that may be only 11 Å thick", "the search is short and can miss the lowest arrangement, and the barriers have no image lowering or band bending", "the k-mesh is shifted to leave out the zone's centre, so states at a band's very edge aren't sampled; a negative barrier means that the Fermi level lies in the band, and its size is rough", "VASP supplied the band edges' small steps from the k-mesh to the true extrema, and the spin–orbit shift", "the learned potential was given Y in place of Er", "in choosing the cells, any more or less N than a stoichiometric face has was priced at whichever end of the semiconductor's range of chemical potentials favours it least", "the search could add or remove outer atoms, so the element that meets the contact needn't be the one that usually ends this face"], "electron_barrier_eV": 1.24, "hole_barrier_eV": 1.92, "hse06_band_gap_eV": 3.15, "interface_energy_J_per_m2": 0.5, "interface_energy_with_no_reservoir_J_per_m2": 1.47, "values_are": "means over the cells", "cells_without_a_result": 0, "barrier_standard_error_eV": 0.72, "barrier_standard_error_is": "from these cells' scatter", "chemical_potentials_against_the_elements_eV": {"Ga": -0.65, "N": -0.65, "Er": -2.24, "S": -2.24}, "cells": [{"contact_face": "(111)", "contact_strains_percent": [-4.3, -4.3], "area_angstrom2": 35.2, "formula": "Er15Ga31N33S12", "electron_barrier_eV": 0.52, "hole_barrier_eV": 2.64, "interface_energy_J_per_m2": 0.19, "rough_electron_barrier_at_the_opposite_face_eV": 0.96, "depth_of_the_deepest_atom_whose_bonding_differs_from_the_bulks_angstrom": 5.1, "k_mesh": [6, 6, 1], "largest_force_eV_per_angstrom": 0.065, "relaxation_settled": true, "thickest_mixed_layer_angstrom": 0.9, "contact_atoms": 27, "contact_atoms_over_3.6_angstrom_from_the_semiconductors": 15, "structure_from_the_learned_potential": {"lattice_angstrom": [[6.377, 0.0, 0.0], [-3.188, 5.523, 0.0], [1.476, -2.089, 37.47]], "species": ["S", "S", "S", "Er", "Er", "N", "N", "N", "Er", "Ga", "Ga", "Ga", "N", "N", "N", "N", "Ga", "Ga", "Ga", "Ga", "N", "N", "N", "N", "Ga", "Ga", "Ga", "Ga", "N", "N", "N", "N", "Ga", "Ga", "Ga", "Ga", "N", "N", "N", "N", "Ga", "Ga", "Ga", "Ga", "N", "N", "N", "N", "Ga", "Ga", "Ga", "Ga", "N", "N", "N", "N", "Ga", "Ga", "Ga", "Ga", "Ga", "N", "N", "N", "Ga", "Ga", "Ga", "N", "N", "N", "Er", "Er", "Er", "S", "S", "S", "Er", "Er", "Er", "S", "S", "S", "Er", "Er", "Er", "S", "S", "S", "Er", "Er", "Er"], "cartesian_positions_angstrom": [[3.19, 5.526, -14.439], [0.001, 3.706, -14.44], [3.175, 1.854, -14.431], [2.063, 3.695, -12.505], [2.063, 0.014, -12.5], [2.167, 1.856, -11.325], [0.11, 4.134, -11.115], [3.296, 5.103, -11.11], [0.156, 1.863, -10.35], [1.434, 5.15, -10.04], [-1.772, 4.085, -10.031], [3.594, 1.85, -10.03], [1.596, 4.612, -8.156], [-1.593, 4.592, -8.138], [0.017, 1.846, -8.094], [3.171, 1.844, -8.076], [0.008, 0.007, -7.47], [1.594, 2.778, -7.466], [-0.02, 5.52, -7.462], [-1.578, 2.742, -7.424], [0.004, -0.005, -5.52], [4.784, 2.759, -5.489], [-0.004, 5.518, -5.513], [1.598, 2.773, -5.511], [1.596, 4.607, -4.866], [3.185, 1.841, -4.867], [-1.595, 4.601, -4.862], [0.009, 1.84, -4.871], [1.594, 4.602, -2.917], [3.188, 1.841, -2.917], [-1.594, 4.602, -2.917], [0.0, 1.841, -2.917], [0.0, 0.0, -2.277], [4.783, 2.761, -2.277], [0.0, 5.522, -2.277], [1.594, 2.761, -2.277], [0.0, 0.0, -0.32], [4.783, 2.761, -0.32], [0.0, 5.522, -0.32], [1.594, 2.761, -0.32], [1.594, 4.602, 0.32], [3.188, 1.841, 0.32], [-1.594, 4.602, 0.32], [0.0, 1.841, 0.32], [1.594, 4.602, 2.277], [3.188, 1.841, 2.277], [-1.594, 4.602, 2.277], [0.0, 1.841, 2.277], [0.0, 0.0, 2.917], [4.783, 2.761, 2.917], [0.0, 5.522, 2.917], [1.594, 2.761, 2.917], [0.005, -0.002, 4.891], [4.779, 2.759, 4.882], [-0.0, 5.523, 4.879], [1.585, 2.756, 4.912], [1.602, 4.605, 5.487], [3.18, 1.848, 5.525], [-1.591, 4.597, 5.487], [-0.013, 1.83, 5.511], [3.165, 0.429, 7.788], [1.55, 4.733, 7.461], [-0.16, 1.815, 7.503], [-1.556, 4.595, 7.492], [4.389, 2.622, 7.898], [-3.157, 5.494, 8.182], [0.742, 3.258, 8.289], [3.626, 1.601, 9.674], [-2.841, 5.305, 10.079], [0.455, 3.437, 10.122], [-0.668, 5.311, 10.796], [-0.673, 1.598, 10.87], [2.573, 3.443, 10.894], [1.488, 1.59, 12.794], [-1.705, 3.455, 12.791], [1.453, 5.297, 12.796], [-2.781, 5.286, 14.557], [3.601, 1.609, 14.568], [0.415, 3.442, 14.557], [2.538, 3.45, 16.223], [-0.65, 5.287, 16.218], [-0.648, 1.606, 16.222], [1.477, 1.605, 17.923], [-1.712, 3.446, 17.923], [1.475, 5.287, 17.924], [-2.772, 5.289, 19.636], [3.602, 1.609, 19.648], [0.413, 3.446, 19.648], [2.544, 3.459, 21.333], [-0.658, 5.287, 21.333], [-0.645, 1.591, 21.332]]}, "structure_relaxed_in_r2scan": {"lattice_angstrom": [[6.377, 0.0, 0.0], [-3.188, 5.523, 0.0], [1.563, -1.905, 37.038]], "species": ["S", "S", "S", "Er", "Er", "N", "N", "N", "Er", "Ga", "Ga", "Ga", "N", "N", "N", "N", "Ga", "Ga", "Ga", "Ga", "N", "N", "N", "N", "Ga", "Ga", "Ga", "Ga", "N", "N", "N", "N", "Ga", "Ga", "Ga", "Ga", "N", "N", "N", "N", "Ga", "Ga", "Ga", "Ga", "N", "N", "N", "N", "Ga", "Ga", "Ga", "Ga", "N", "N", "N", "N", "Ga", "Ga", "Ga", "Ga", "Ga", "N", "N", "N", "Ga", "Ga", "Ga", "N", "N", "N", "Er", "Er", "Er", "S", "S", "S", "Er", "Er", "Er", "S", "S", "S", "Er", "Er", "Er", "S", "S", "S", "Er", "Er", "Er"], "cartesian_positions_angstrom": [[3.162, 5.502, -14.357], [-0.052, 3.691, -14.346], [3.13, 1.832, -14.321], [2.008, 3.683, -12.437], [2.009, 0.034, -12.441], [2.088, 1.861, -11.263], [0.092, 4.158, -11.099], [3.28, 5.088, -11.099], [0.09, 1.862, -10.345], [1.424, 5.158, -10.025], [-1.773, 4.087, -10.021], [3.564, 1.855, -10.024], [1.59, 4.621, -8.133], [-1.597, 4.6, -8.122], [0.023, 1.85, -8.11], [3.174, 1.847, -8.06], [0.007, 0.014, -7.474], [1.596, 2.782, -7.476], [-0.021, 5.529, -7.461], [-1.579, 2.748, -7.439], [-0.001, 0.002, -5.514], [4.784, 2.763, -5.493], [-0.006, 5.522, -5.506], [1.594, 2.775, -5.509], [1.592, 4.608, -4.872], [3.182, 1.845, -4.876], [-1.598, 4.604, -4.869], [0.006, 1.845, -4.874], [1.594, 4.602, -2.917], [3.188, 1.841, -2.917], [-1.594, 4.602, -2.917], [0.0, 1.841, -2.917], [0.0, 0.0, -2.277], [4.783, 2.761, -2.277], [0.0, 5.522, -2.277], [1.594, 2.761, -2.277], [0.0, 0.0, -0.32], [4.783, 2.761, -0.32], [0.0, 5.522, -0.32], [1.594, 2.761, -0.32], [1.594, 4.602, 0.32], [3.188, 1.841, 0.32], [-1.594, 4.602, 0.32], [0.0, 1.841, 0.32], [1.594, 4.602, 2.277], [3.188, 1.841, 2.277], [-1.594, 4.602, 2.277], [0.0, 1.841, 2.277], [0.0, 0.0, 2.917], [4.783, 2.761, 2.917], [0.0, 5.522, 2.917], [1.594, 2.761, 2.917], [-0.017, -0.012, 4.869], [4.778, 2.718, 4.842], [-0.025, 5.49, 4.886], [1.59, 2.727, 4.904], [1.596, 4.575, 5.503], [3.194, 1.825, 5.568], [-1.641, 4.54, 5.482], [-0.019, 1.819, 5.534], [3.027, 0.214, 7.788], [1.542, 4.671, 7.444], [-0.188, 1.813, 7.506], [-1.722, 4.426, 7.43], [4.323, 2.546, 7.989], [-3.175, 5.499, 8.188], [0.813, 3.182, 8.332], [3.791, 2.058, 9.855], [-2.801, 5.55, 10.077], [0.545, 3.626, 10.123], [-0.581, 5.588, 10.639], [-0.591, 1.856, 10.921], [2.66, 3.714, 10.939], [1.589, 1.795, 12.773], [-1.621, 3.72, 12.792], [1.5, 5.519, 12.794], [-2.717, 5.536, 14.472], [3.696, 1.842, 14.47], [0.469, 3.61, 14.478], [2.591, 3.641, 16.102], [-0.59, 5.472, 16.097], [-0.59, 1.806, 16.101], [1.512, 1.76, 17.753], [-1.682, 3.598, 17.752], [1.579, 5.551, 17.746], [-2.71, 5.477, 19.414], [3.656, 1.801, 19.424], [0.476, 3.646, 19.41], [2.614, 3.647, 21.065], [-0.608, 5.491, 21.059], [-0.607, 1.74, 21.078]]}}, {"contact_face": "(100)", "contact_strains_percent": [1.5, -2.3], "area_angstrom2": 44.0, "formula": "Er15Ga44N45S15", "electron_barrier_eV": 1.96, "hole_barrier_eV": 1.2, "interface_energy_J_per_m2": 0.81, "rough_electron_barrier_at_the_opposite_face_eV": -0.12, "depth_of_the_deepest_atom_whose_bonding_differs_from_the_bulks_angstrom": 5.2, "k_mesh": [6, 4, 1], "largest_force_eV_per_angstrom": 0.1, "relaxation_settled": true, "thickest_mixed_layer_angstrom": 0.0, "contact_atoms": 30, "contact_atoms_over_3.6_angstrom_from_the_semiconductors": 18, "structure_from_the_learned_potential": {"lattice_angstrom": [[0.0, 5.523, 0.0], [-7.971, -2.761, 0.0], [-1.592, 1.83, 38.39]], "species": ["Er", "Er", "Er", "S", "S", "S", "S", "S", "S", "Er", "Er", "Er", "N", "N", "N", "N", "N", "Ga", "Ga", "Ga", "Ga", "Ga", "N", "N", "N", "N", "N", "Ga", "Ga", "Ga", "Ga", "Ga", "N", "N", "N", "N", "N", "Ga", "Ga", "Ga", "Ga", "Ga", "N", "N", "N", "N", "N", "Ga", "Ga", "Ga", "Ga", "Ga", "N", "N", "N", "N", "N", "Ga", "Ga", "Ga", "Ga", "Ga", "N", "N", "N", "N", "N", "Ga", "Ga", "Ga", "Ga", "Ga", "N", "N", "N", "N", "N", "Ga", "Ga", "Ga", "Ga", "Ga", "N", "Ga", "Ga", "N", "N", "Ga", "N", "N", "Ga", "Ga", "Ga", "Ga", "N", "N", "N", "Ga", "Ga", "N", "N", "Er", "Er", "Er", "S", "S", "S", "Er", "S", "S", "Er", "Er", "S", "Er", "Er", "Er", "S", "S", "S"], "cartesian_positions_angstrom": [[-4.781, -1.503, -16.398], [-2.128, 1.258, -16.339], [-7.435, 1.258, -16.339], [-4.782, 1.256, -16.291], [-2.125, 4.019, -16.286], [-7.438, -1.504, -16.285], [-4.78, -1.575, -13.651], [-2.108, 1.254, -13.591], [-7.455, 1.254, -13.591], [-7.393, -1.519, -12.662], [-2.169, 4.001, -12.659], [-4.782, 1.087, -12.472], [-3.21, -0.061, -10.855], [-6.348, -0.06, -10.856], [-4.778, 2.622, -10.757], [-1.572, 2.872, -10.724], [-0.015, 0.112, -10.724], [-4.779, -1.032, -10.108], [-3.119, 1.819, -10.064], [-6.438, 1.82, -10.065], [-1.568, 4.704, -9.964], [-0.018, 1.943, -9.964], [-4.779, -0.938, -8.154], [-3.169, 1.829, -8.129], [-6.39, 1.829, -8.13], [-1.593, 4.624, -8.067], [-7.966, -0.898, -8.067], [-4.78, 2.75, -7.486], [-3.208, -0.001, -7.452], [-6.352, -0.001, -7.452], [-1.602, 2.77, -7.433], [-7.957, -2.752, -7.433], [-6.368, -0.0, -5.514], [-3.194, -0.0, -5.514], [-4.781, 2.758, -5.536], [0.006, 0.002, -5.502], [-1.597, 2.763, -5.502], [0.004, 1.846, -4.862], [-4.781, -0.927, -4.864], [-6.369, 1.841, -4.864], [-1.595, 4.607, -4.862], [-3.192, 1.841, -4.864], [0.0, 1.841, -2.917], [-4.783, -0.92, -2.917], [-6.377, 1.841, -2.917], [-1.594, 4.602, -2.917], [-3.188, 1.841, -2.917], [-6.377, 0.0, -2.277], [-3.188, 0.0, -2.277], [-4.783, 2.761, -2.277], [0.0, 0.0, -2.277], [-1.594, 2.761, -2.277], [-6.377, 0.0, -0.32], [-3.188, 0.0, -0.32], [-4.783, 2.761, -0.32], [0.0, 0.0, -0.32], [-1.594, 2.761, -0.32], [0.0, 1.841, 0.32], [-4.783, -0.92, 0.32], [-6.377, 1.841, 0.32], [-1.594, 4.602, 0.32], [-3.188, 1.841, 0.32], [0.0, 1.841, 2.277], [-4.783, -0.92, 2.277], [-6.377, 1.841, 2.277], [-1.594, 4.602, 2.277], [-3.188, 1.841, 2.277], [-6.377, 0.0, 2.917], [-3.188, 0.0, 2.917], [-4.783, 2.761, 2.917], [0.0, 0.0, 2.917], [-1.594, 2.761, 2.917], [-6.38, 0.07, 4.955], [-3.214, -0.06, 4.802], [-4.754, 2.787, 4.946], [-0.032, 0.026, 4.944], [-1.575, 2.702, 4.802], [-0.002, 1.887, 5.569], [-4.787, -0.875, 5.569], [-6.38, 1.953, 5.586], [-1.654, 4.527, 5.51], [-3.135, 1.764, 5.51], [-6.38, 2.267, 7.626], [-1.721, 3.359, 7.743], [-3.063, 0.595, 7.745], [-0.041, 2.213, 7.614], [-4.746, -0.547, 7.613], [-6.379, 0.418, 8.156], [-1.686, 5.07, 8.688], [-3.103, 2.309, 8.682], [-7.947, 3.196, 8.419], [-4.812, 3.197, 8.417], [0.011, 2.486, 10.65], [-4.799, -0.276, 10.649], [-6.379, 0.637, 10.186], [0.007, 0.651, 10.482], [-4.794, 3.411, 10.48], [-1.689, 5.199, 10.615], [-3.097, 2.437, 10.612], [-1.498, 3.373, 11.34], [-3.289, 0.612, 11.34], [-6.379, 2.449, 11.692], [-1.125, 3.123, 13.639], [-3.664, 0.362, 13.639], [-6.381, 0.244, 13.532], [-0.94, 5.86, 13.777], [-3.849, 3.098, 13.778], [-6.377, 0.313, 16.468], [-3.721, 0.327, 16.44], [-1.062, 3.088, 16.441], [-1.048, 5.849, 16.578], [-3.735, 3.088, 16.576], [-6.377, 3.075, 16.466], [-1.06, 3.084, 19.244], [-6.375, 3.084, 19.266], [-3.718, 0.323, 19.242], [-6.375, 0.323, 19.236], [-3.721, 3.085, 19.313], [-1.059, 5.847, 19.313]]}, "structure_relaxed_in_r2scan": {"lattice_angstrom": [[0.0, 5.523, 0.0], [-7.971, -2.761, 0.0], [-1.588, 1.901, 38.05]], "species": ["Er", "Er", "Er", "S", "S", "S", "S", "S", "S", "Er", "Er", "Er", "N", "N", "N", "N", "N", "Ga", "Ga", "Ga", "Ga", "Ga", "N", "N", "N", "N", "N", "Ga", "Ga", "Ga", "Ga", "Ga", "N", "N", "N", "N", "N", "Ga", "Ga", "Ga", "Ga", "Ga", "N", "N", "N", "N", "N", "Ga", "Ga", "Ga", "Ga", "Ga", "N", "N", "N", "N", "N", "Ga", "Ga", "Ga", "Ga", "Ga", "N", "N", "N", "N", "N", "Ga", "Ga", "Ga", "Ga", "Ga", "N", "N", "N", "N", "N", "Ga", "Ga", "Ga", "Ga", "Ga", "N", "Ga", "Ga", "N", "N", "Ga", "N", "N", "Ga", "Ga", "Ga", "Ga", "N", "N", "N", "Ga", "Ga", "N", "N", "Er", "Er", "Er", "S", "S", "S", "Er", "S", "S", "Er", "Er", "S", "Er", "Er", "Er", "S", "S", "S"], "cartesian_positions_angstrom": [[-4.783, -1.522, -16.238], [-2.134, 1.247, -16.199], [-7.433, 1.24, -16.2], [-4.783, 1.237, -16.104], [-2.126, 4.005, -16.094], [-7.441, -1.52, -16.095], [-4.784, -1.59, -13.538], [-2.116, 1.244, -13.494], [-7.453, 1.247, -13.495], [-7.404, -1.548, -12.675], [-2.165, 3.972, -12.675], [-4.784, 1.07, -12.453], [-3.22, -0.058, -10.835], [-6.345, -0.057, -10.835], [-4.782, 2.606, -10.729], [-1.586, 2.886, -10.723], [-0.007, 0.125, -10.722], [-4.782, -1.039, -10.116], [-3.124, 1.818, -10.071], [-6.44, 1.819, -10.07], [-1.575, 4.71, -9.988], [-0.018, 1.95, -9.987], [-4.782, -0.939, -8.142], [-3.169, 1.83, -8.117], [-6.395, 1.831, -8.117], [-1.594, 4.629, -8.072], [-7.971, -0.894, -8.071], [-4.782, 2.749, -7.49], [-3.208, -0.002, -7.457], [-6.357, -0.002, -7.457], [-1.602, 2.776, -7.441], [-7.962, -2.747, -7.441], [-6.37, 0.001, -5.513], [-3.194, 0.0, -5.513], [-4.782, 2.758, -5.533], [0.004, 0.005, -5.504], [-1.597, 2.766, -5.504], [0.002, 1.847, -4.86], [-4.782, -0.927, -4.863], [-6.372, 1.842, -4.863], [-1.596, 4.608, -4.86], [-3.193, 1.842, -4.863], [0.0, 1.841, -2.917], [-4.783, -0.92, -2.917], [-6.377, 1.841, -2.917], [-1.594, 4.602, -2.917], [-3.188, 1.841, -2.917], [-6.377, 0.0, -2.277], [-3.188, 0.0, -2.277], [-4.783, 2.761, -2.277], [0.0, 0.0, -2.277], [-1.594, 2.761, -2.277], [-6.377, 0.0, -0.32], [-3.188, 0.0, -0.32], [-4.783, 2.761, -0.32], [0.0, 0.0, -0.32], [-1.594, 2.761, -0.32], [0.0, 1.841, 0.32], [-4.783, -0.92, 0.32], [-6.377, 1.841, 0.32], [-1.594, 4.602, 0.32], [-3.188, 1.841, 0.32], [0.0, 1.841, 2.277], [-4.783, -0.92, 2.277], [-6.377, 1.841, 2.277], [-1.594, 4.602, 2.277], [-3.188, 1.841, 2.277], [-6.377, 0.0, 2.917], [-3.188, 0.0, 2.917], [-4.783, 2.761, 2.917], [0.0, 0.0, 2.917], [-1.594, 2.761, 2.917], [-6.376, 0.062, 4.944], [-3.206, -0.076, 4.785], [-4.754, 2.783, 4.929], [-0.028, 0.023, 4.928], [-1.575, 2.685, 4.785], [-0.008, 1.889, 5.57], [-4.773, -0.873, 5.57], [-6.377, 1.955, 5.579], [-1.653, 4.503, 5.523], [-3.128, 1.742, 5.523], [-6.375, 2.287, 7.623], [-1.725, 3.419, 7.735], [-3.054, 0.658, 7.735], [-0.031, 2.23, 7.621], [-4.748, -0.531, 7.621], [-6.375, 0.434, 8.14], [-1.696, 5.115, 8.715], [-3.083, 2.354, 8.715], [-7.948, 3.217, 8.423], [-4.802, 3.217, 8.423], [0.023, 2.526, 10.649], [-4.8, -0.235, 10.648], [-6.374, 0.691, 10.179], [0.019, 0.693, 10.5], [-4.796, 3.454, 10.502], [-1.687, 5.25, 10.627], [-3.09, 2.489, 10.628], [-1.481, 3.416, 11.361], [-3.296, 0.655, 11.361], [-6.374, 2.461, 11.619], [-1.117, 3.196, 13.613], [-3.659, 0.434, 13.613], [-6.373, 0.365, 13.547], [-0.965, 5.94, 13.764], [-3.81, 3.174, 13.766], [-6.372, 0.392, 16.393], [-3.712, 0.401, 16.38], [-1.06, 3.155, 16.38], [-1.033, 5.914, 16.481], [-3.74, 3.163, 16.483], [-6.372, 3.153, 16.4], [-1.053, 3.158, 19.13], [-6.372, 3.14, 19.146], [-3.719, 0.378, 19.131], [-6.372, 0.38, 19.112], [-3.718, 3.14, 19.171], [-1.055, 5.916, 19.17]]}}], "notes_on_the_results": {"notes": ["the search could add or remove atoms at the chemical potentials given, as if from a reservoir, and the interface energy includes what that gained; had the two crystals been their only source, with pure elements left over, the same cells would give 1.47 J/m², or less if those elements reacted in turn"]}, "run_times": ["structure search with the learned potential PET-MAD, 2 runs (91 to 119 atoms): 461 to 624 s each on 16 vCPUs (AMD EPYC).", "r²SCAN relaxation in our DFT code, 2 runs (91 to 119 atoms): 237 to 311 s each on 16 vCPUs (Intel Xeon).", "r²SCAN single point in our DFT code (91 atoms): 822 s on 16 vCPUs (Intel Xeon).", "r²SCAN single point in our DFT code (119 atoms): 163 s on 16 vCPUs (Intel Xeon)."]}